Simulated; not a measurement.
{"formula": "C30H10Eu4O26", "space_group": "P-1", "property": "Mössbauer parameters", "of": {"nucleus": "151Eu"}, "method": {"name": "r²SCAN+rVV10", "program": "dft", "known_error": "In our tests its isomer shifts missed 26 measured ones by 1.3 mm/s on average, of a range of 14."}, "notes": ["The parameters are for atoms at rest. Velocities are for the γ ray of 21.54 keV. The coupling is eQVzz, for the ground level's tabulated quadrupole moment Q of +903 mb (Stone, IAEA, INDC(NDS)-0833, 2021). A site's number counts its element's sites in the structure's order.", "The isomer shift is against EuF₃, from the density at the nucleus by a straight line that is fitted to the measured shifts of 26 sites. It spreads the shifts of Eu(II) about half as widely again as they are measured. For Eu(III) it has held only in oxides and a fluoride. Beside Cl and Br, r²SCAN left that ion partly divalent, and its shift 4 mm/s too low. We haven't compared this nucleus's calculated couplings with measured ones.", "Spin–orbit coupling is left out, which can move the gradients at and beside Eu. In our tests it moved some heavy elements' by next to nothing, and Bi's in Bi₂Se₃ by over half.", "The gradients are those of the magnetic state, whose order, uneven filling of the orbitals or slight distortion can give a site a gradient or an asymmetry that the structure's symmetry forbids.", "The remaining notes are on the crystal's structure and ground state.", "r²SCAN puts Eu's filled 4f levels too high, which narrows the gap of a compound of divalent Eu or closes it, and its volume can be 5% too small. It also binds trivalent Eu too weakly, by about 0.6 eV for each Eu atom beyond its usual error, in our test against measurement.", "Beside the open 4f shell of trivalent Ce, Eu or Yb, the gap in r²SCAN+rVV10 usually opens at the 4f levels, and was 4 to 8 times too narrow in our tests on five oxides.", "r²SCAN+rVV10 can choose the wrong magnetic order, or give one to a crystal that really has none."], "caution": "The crystal's structure or ground state is in some doubt; see the notes after the results.", "values": {"sites": {"Eu1": {"isomer_shift_mm_per_s": 0.4, "quadrupole_coupling_mm_per_s": null}, "Eu2": {"isomer_shift_mm_per_s": 0.5, "quadrupole_coupling_mm_per_s": null}}, "mean_isomer_shift_mm_per_s": 0.4}, "structure": {"cell": {"a": 7.444, "b": 10.309, "c": 11.467, "alpha": 111.25, "beta": 92.76, "gamma": 111}, "sites": [["Eu", "2i", 0.1986, 0.4144, 0.4403], ["Eu", "2i", 0.2442, 0.1008, 0.1352], ["H", "2i", 0.0891, 0.9335, 0.7458], ["H", "2i", 0.1647, 0.8358, 0.7943], ["H", "2i", 0.1632, 0.3337, 0.7542], ["H", "2i", 0.1713, 0.9927, 0.4473], ["H", "2i", 0.3412, 0.7008, 0.2038], ["C", "2i", 0.0704, 0.1932, 0.9108], ["C", "2i", 0.1434, 0.7597, 0.4973], ["C", "2i", 0.1743, 0.3599, 0.9488], ["C", "2i", 0.2095, 0.4139, 0.8535], ["C", "2i", 0.1998, 0.4267, 0.1903], ["C", "2i", 0.2248, 0.4652, 0.0767], ["C", "2i", 0.2995, 0.5688, 0.8818], ["C", "2i", 0.3077, 0.6198, 0.1052], ["C", "2i", 0.3159, 0.9956, 0.4697], ["C", "2i", 0.3277, 0.6179, 0.7734], ["C", "2i", 0.3307, 0.8757, 0.4927], ["C", "2i", 0.3511, 0.6732, 0.01], ["C", "2i", 0.4358, 0.24, 0.4574], ["C", "2i", 0.4526, 0.8436, 0.0592], ["C", "2i", 0.4816, 0.1196, 0.4774], ["O", "2i", -0.015, 0.8968, 0.2039], ["O", "2i", 0.0097, 0.2168, 0.5106], ["O", "2i", 0.0301, 0.1441, -0.0005], ["O", "2i", 0.0479, 0.8358, 0.7523], ["O", "2i", 0.093, 0.4703, 0.2614], ["O", "2i", 0.1413, 0.6467, 0.5197], ["O", "2i", 0.2751, 0.5167, 0.6625], ["O", "2i", 0.2998, 0.1974, 0.364], ["O", "2i", 0.3038, 0.3633, 0.2196], ["O", "2i", 0.3739, 0.096, 0.9543], ["O", "2i", 0.363, 0.9167, 0.1242], ["O", "2i", 0.4035, 0.7598, 0.8], ["O", "2i", 0.4904, 0.6238, 0.4626]], "relaxed_in": "r²SCAN+rVV10", "starting_structure": "a measured one from the Crystallography Open Database"}, "ground_state": {"method": "r²SCAN+rVV10", "program": "dft", "energy_above_hull_meV_per_atom": 142, "magnetic_order": "ferromagnetic", "kind_of_order_is_decided_in_this_method": false}, "notes_on_the_results": {"notes": ["At Eu1 the calculation gives a quadrupole coupling eQVzz of +11.40 mm/s, from Vzz = +9.07 at 84° to its shortest bond (to O) and η = 0.48, with Vzz in 10²¹ V/m².", "At Eu2 the calculation gives a quadrupole coupling eQVzz of ±7.44 mm/s, from Vzz = ±5.92 and η = 0.98, with Vzz in 10²¹ V/m².", "No quadrupole coupling is given as a value, since the f shell isn't half full, and this calculation can't be relied on for which of its orbitals are filled.", "No hyperfine field is given, since in our tests at Eu and Gd its contact part was 3 to 8 times the whole measured field.", "The remaining notes are on the crystal's structure and ground state.", "Its Eu has a moment of about 6 μB, which marks it as trivalent, or nearly so. The real trivalent ion has no moment in its ground state, since its orbital moment, which is left out here, cancels its spin. r²SCAN+rVV10 also puts its one empty majority-spin 4f level at or just above the Fermi level, which closes any real gap or makes it far too narrow.", "The magnetic order is undecided, since the lowest states are too close to rank with confidence.", "The gap depends on the order: in r²SCAN+rVV10 and on the same k-points, another state, with opposed spins and no net moment, has a gap that is 0.05 eV wider."]}, "run_times": {"this_property": ["r²SCAN+rVV10 single point with electric field gradients (70 atoms, 64 k-points, spin-polarised): 10 min on 16 vCPUs (AMD EPYC)."]}}